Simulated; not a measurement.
{"reaction": "Mo(NEt2)5 → Mo(NEt2)4 + NEt2", "what": "Loss of NEt2 from pentakis(diethylamido)molybdenum as a radical, in the gas", "ligands": {"NEt2": "diethylamido"}, "about": "Each species is calculated as one uncharged molecule in vacuum, in its lowest form found, whatever its form in a real solid, liquid or vapour. Molecules are chosen to fill series, and some have never been made.", "series": ["Loss of NEt2 from M(NEt2)5 as a radical, in the gas", "Loss of X from MoX5 as a radical, in the gas", "Loss of NEt2 from Mo(NEt2)ₙ as a radical, in the gas"], "method": {"program": "The DFT code, in Gaussian basis sets, with all electrons and scalar relativity (X2C).", "structures": "Shapes, conformers and spins were searched with the learned potential OrbMol-v2. The lowest few of each spin were then relaxed in PBE0-D3(BJ), which also gave the harmonic vibrations. That used x2c-TZVPPall on C and H, and the energies' basis on other atoms.", "energies": "Single points on those structures, each with a search for lower electronic states, in x2c-TZVPPall (quadruple zeta from K on) with added diffuse functions, and with no counterpoise correction. Open shells are unrestricted, and so is a singlet where that lowers it. Each species has the spin that is lowest in ωB97M-V, which is the main method. ωB97M(2) is a double hybrid. Its second-order term can fail badly for a partly filled d shell, above all in the first row.", "thermal_terms": "An ideal gas at 1 bar, of rigid rotors with PBE0-D3(BJ)'s unscaled harmonic vibrations. The entropy of modes under about 100 cm⁻¹ is damped by Grimme's formula. Only one conformer counts, so entropies and free energies of floppy molecules are rough. All the methods share these terms, and the spin–orbit shift.", "charges_and_bond_orders": "Intrinsic charges and spin populations come from the DFT code's own form of intrinsic atomic orbitals, and bond orders are Wiberg–Mayer indices in similar orbitals.", "spin_orbit_coupling": "Its shift is that of self-consistent two-component PBE0, in a triple-zeta basis with spin–orbit core potentials on heavy atoms. A light degenerate radical has its first-order lowering instead, and a free F, Cl or Br atom has its hydride's shift plus that lowering (an atom's from the DFT code's built-in PBE atom)."}, "check_against_measurements": "This reaction counts as unchecked, as the check had too few cases like it. On 30 measured transition metals' bond enthalpies (nearly all to F, Cl or methyl, and none of them to Zr or Hf), ωB97M-V is off by a mean of 18 kJ/mol (4.8%), and passes the marks that were set beforehand.", "check_of_the_search": "Of 139 random reactions that were searched again, with 2.5 times the effort and other random starts, 0 of 263 species and 2 of 32 saddles came out over 4 kJ/mol lower. The largest fall in a barrier was 41 kJ/mol (13%). The reaction enthalpies moved by a mean of 0.1 kJ/mol (0.04%). That leaves out 1 whose repeat hadn't ended.", "products_less_reactants": {"enthalpy_at_298_K_kJ_per_mol": {"ωB97M-V": 75.8, "PBE0-D3(BJ)": 81.2, "r²SCAN-D4": 106.0, "ωB97M(2)": 108.2}, "agreement": "The 4 values agree on its sign. They span 32 kJ/mol, or 43% of ωB97M-V's.", "its_parts_kJ_per_mol": {"ωB97M-V electronic energy": 92.6, "spin–orbit shift": -0.1, "PBE0-D3(BJ) zero-point energy": -24.3, "heating to 298 K": 7.7}, "PBE0-D3(BJ)_entropy_at_298_K_J_per_mol_K": 241, "ωB97M-V_Gibbs_energy_at_1_bar_kJ_per_mol": {"298 K": 4, "500 K": -39, "700 K": -78}, "D3(BJ)_dispersion's_part_of_PBE0's_value_kJ_per_mol": 64.6}, "the_broken_bond_in_PBE0-D3(BJ)": {"ligand": "NEt2", "distances_Å": {"Mo–N": 2.047}, "bond_order": 0.83, "relaxed_force_constant_N_per_m": 225, "ligand's_intrinsic_charge_e": -0.33, "ligand's_Bader_charge_e": -0.48, "electronic_energy_to_part_the_unrelaxed_fragments_kJ_per_mol": 309, "their_relaxation_afterwards_kJ_per_mol": {"the rest": -191, "the ligand": -20}}, "ceilings_on_the_rate": {"method": "A rough ceiling, as no path was searched: the equilibrium constant, times the rate at which the two products would rejoin if every collision of hard spheres 5 Å across did so, and at most kT/h. A barrier to rejoining, a change of spin or the need to line up makes the real rate lower, perhaps by powers of ten. It's the forward rate alone, in the high-pressure limit, so a small molecule at a reactor's pressure can be far slower, and a surface far faster. The rates aren't checked against measurements, and an error of 10 kJ/mol changes one 8-fold at 300 °C. The methods share their entropies, whose error can be tenfold too, and isn't in the spread.", "200 °C": {"log10_of_the_rate_per_s": {"ωB97M-V": 13.0, "PBE0-D3(BJ)": 12.7, "r²SCAN-D4": 10.0, "ωB97M(2)": 9.8}, "spread_across_methods_in_powers_of_ten": 3.2, "at the cap that kT/h sets": ["ωB97M-V"]}, "300 °C": {"log10_of_the_rate_per_s": {"ωB97M-V": 13.1, "PBE0-D3(BJ)": 13.1, "r²SCAN-D4": 11.7, "ωB97M(2)": 11.5}, "spread_across_methods_in_powers_of_ten": 1.5, "at the cap that kT/h sets": ["ωB97M-V", "PBE0-D3(BJ)"]}, "400 °C": {"log10_of_the_rate_per_s": {"ωB97M-V": 13.1, "PBE0-D3(BJ)": 13.1, "r²SCAN-D4": 12.9, "ωB97M(2)": 12.7}, "spread_across_methods_in_powers_of_ten": 0.4, "at the cap that kT/h sets": ["ωB97M-V", "PBE0-D3(BJ)"]}}, "species": [{"species": "Mo(NEt2)5", "name": "pentakis(diethylamido)molybdenum", "formula": "C20H50MoN5", "spin": "doublet", "⟨S²⟩_in_ωB97M-V": 0.759, "starts_relaxed": {"by the learned potential": 72, "by DFT, until clearly higher": 2}, "in_PBE0-D3(BJ)": {"bonds_to_the_centre": [{"ligand": "NEt2", "count": 1, "distances_Å": {"Mo–N": 1.947}, "bond_order": 1.06, "relaxed_force_constant_N_per_m": 303, "ligand's_intrinsic_charge_e": -0.18}, {"ligand": "NEt2", "count": 2, "distances_Å": {"Mo–N": 2.009}, "bond_order": 0.84, "relaxed_force_constant_N_per_m": 242, "ligand's_intrinsic_charge_e": -0.28}, {"ligand": "NEt2", "count": 1, "distances_Å": {"Mo–N": 2.029}, "bond_order": 0.84, "relaxed_force_constant_N_per_m": 239, "ligand's_intrinsic_charge_e": -0.32}, {"ligand": "NEt2", "count": 1, "distances_Å": {"Mo–N": 2.047}, "bond_order": 0.83, "relaxed_force_constant_N_per_m": 225, "ligand's_intrinsic_charge_e": -0.33}], "angles_degrees": {"N–Mo–N": [87, 90, 96, 97, 103, 154, 166]}, "centre's_charge_e": {"intrinsic": 1.4, "Bader": 2.22}, "centre's_intrinsic_spin_population": 0.95, "dipole_moment_D": 0.33, "highest_filled_level_eV": -4.53, "orbital_gap_eV": 3.08, "zero_point_energy_kJ_per_mol": 1834.4, "entropy_at_298_K_J_per_mol_K": 877, "strongest_harmonic_infrared_bands_[cm⁻¹,km/mol]": [[1042, 279], [2961, 226], [2984, 246], [3049, 246], [3129, 166]], "atoms_Å": "Mo 0.000 0.000 0.000; C -2.292 2.361 -2.264; C -0.870 1.828 -2.173; N -0.798 0.454 -1.717; C -1.509 -0.508 -2.537; C -1.155 -0.450 -4.015; H -2.874 1.844 -3.029; H -2.281 3.423 -2.518; H -2.808 2.242 -1.310; H -0.302 2.442 -1.476; H -0.384 1.939 -3.153; H -2.597 -0.388 -2.435; H -1.270 -1.499 -2.153; H -1.650 -1.268 -4.540; H -0.080 -0.552 -4.168; H -1.478 0.482 -4.480; C -2.093 -2.585 2.640; C -1.430 -1.286 2.198; N -1.621 -0.855 0.822; C -3.010 -0.810 0.406; C -3.560 -2.091 -0.215; H -1.802 -3.435 2.025; H -1.802 -2.799 3.671; H -3.181 -2.503 2.622; H -1.780 -0.500 2.882; H -0.351 -1.369 2.374; H -3.646 -0.542 1.264; H -3.124 -0.001 -0.318; H -4.591 -1.930 -0.540; H -3.556 -2.925 0.485; H -2.976 -2.384 -1.087; C 1.901 -2.156 -2.534; C 2.045 -2.092 -1.022; N 0.779 -1.842 -0.344; C 0.132 -3.118 -0.083; C 0.732 -3.901 1.079; H 2.854 -2.411 -3.005; H 1.167 -2.907 -2.835; H 1.574 -1.191 -2.920; H 2.480 -3.034 -0.669; H 2.760 -1.313 -0.773; H 0.188 -3.743 -0.987; H -0.923 -2.942 0.104; H 1.784 -4.138 0.914; H 0.660 -3.336 2.009; H 0.202 -4.848 1.215; C 0.902 3.100 2.740; C 0.489 2.779 1.310; N -0.408 1.641 1.154; C -1.632 1.882 1.906; C -2.332 3.202 1.602; H 1.358 2.235 3.224; H 1.637 3.909 2.737; H 0.063 3.425 3.358; H 0.021 3.675 0.878; H 1.374 2.598 0.714; H -1.440 1.842 2.988; H -2.329 1.083 1.686; H -3.317 3.202 2.074; H -1.791 4.071 1.979; H -2.473 3.334 0.528; C 2.581 -0.115 1.818; C 2.900 0.697 0.577; N 1.829 0.741 -0.402; C 2.309 1.269 -1.665; C 2.696 2.743 -1.662; H 2.449 -1.171 1.583; H 1.667 0.244 2.299; H 3.390 -0.019 2.544; H 3.809 0.289 0.106; H 3.179 1.714 0.891; H 1.542 1.102 -2.420; H 3.188 0.685 -1.982; H 1.843 3.376 -1.414; H 3.053 3.033 -2.653; H 3.495 2.957 -0.951"}}, {"species": "Mo(NEt2)4", "name": "tetrakis(diethylamido)molybdenum", "formula": "C16H40MoN4", "spin": "singlet", "spins_tried": ["singlet", "triplet"], "starts_relaxed": {"by the learned potential": 142, "by DFT, until clearly higher": 4}, "in_PBE0-D3(BJ)": {"bonds_to_the_centre": [{"ligand": "NEt2", "count": 4, "distances_Å": {"Mo–N": 1.936}, "bond_order": 1.0, "relaxed_force_constant_N_per_m": 335, "ligand's_intrinsic_charge_e": -0.28}], "angles_degrees": {"N–Mo–N": [107, 111]}, "centre's_charge_e": {"intrinsic": 1.1, "Bader": 1.89}, "dipole_moment_D": 0.0, "highest_filled_level_eV": -3.87, "orbital_gap_eV": 3.61, "zero_point_energy_kJ_per_mol": 1457.5, "entropy_at_298_K_J_per_mol_K": 782, "strongest_harmonic_infrared_bands_[cm⁻¹,km/mol]": [[1037, 221], [2986, 238], [2997, 205], [3047, 260], [3124, 463]], "atoms_Å": "Mo 0.000 0.000 0.000; C -2.681 1.999 -2.007; C -2.165 0.568 -1.944; N -0.733 0.443 -1.737; C 0.093 1.015 -2.785; C -0.028 0.296 -4.120; H -3.771 2.007 -2.079; H -2.292 2.538 -2.873; H -2.391 2.549 -1.109; H -2.658 0.048 -1.118; H -2.466 0.034 -2.856; H 1.132 0.965 -2.447; H -0.128 2.082 -2.933; H 0.192 -0.767 -4.006; H 0.673 0.716 -4.845; H -1.031 0.389 -4.541; C 2.250 -3.080 -0.794; C 2.150 -1.625 -1.232; N 1.800 -0.691 -0.176; C 2.756 -0.609 0.914; C 4.099 -0.022 0.507; H 2.432 -3.724 -1.656; H 3.067 -3.241 -0.087; H 1.322 -3.399 -0.315; H 1.384 -1.539 -2.007; H 3.093 -1.324 -1.709; H 2.313 0.021 1.691; H 2.922 -1.592 1.377; H 4.620 -0.659 -0.210; H 4.747 0.090 1.379; H 3.966 0.961 0.049; C -0.147 -2.774 2.730; C -0.997 -1.589 2.294; N -1.058 -1.375 0.859; C -1.657 -2.460 0.101; C -3.139 -2.657 0.382; H -0.084 -2.816 3.819; H 0.865 -2.685 2.330; H -0.562 -3.724 2.389; H -2.010 -1.697 2.706; H -0.591 -0.677 2.740; H -1.524 -2.229 -0.960; H -1.131 -3.409 0.275; H -3.319 -2.970 1.412; H -3.689 -1.729 0.211; H -3.552 -3.427 -0.273; C 0.580 3.856 0.074; C 1.014 2.642 0.883; N -0.008 1.624 1.054; C -1.195 2.058 1.770; C -0.937 2.403 3.229; H 1.426 4.530 -0.082; H -0.203 4.426 0.576; H 0.201 3.549 -0.903; H 1.863 2.166 0.384; H 1.389 2.972 1.861; H -1.667 2.921 1.278; H -1.923 1.244 1.720; H -1.874 2.642 3.736; H -0.278 3.266 3.332; H -0.472 1.561 3.746"}}, {"species": "NEt2", "name": "diethylaminyl radical", "formula": "C4H10N", "smiles": "CC[N]CC", "spin": "doublet", "⟨S²⟩_in_ωB97M-V": 0.754}], "run_times": ["search over shapes, conformers and spins, with the learned potential OrbMol-v2, 3 runs (15 to 76 atoms): 29 to 4,642 s each on 4 vCPUs (AMD EPYC).", "PBE0-D3(BJ) relaxations and vibrations, in the DFT code (76 atoms): 222 s on one H200.", "single points in four functionals, with PBE0's charges and bond orders, in the DFT code (76 atoms): 85 s on one H200.", "PBE0-D3(BJ) relaxations and vibrations, in the DFT code (61 atoms): 2,162 s on 32 vCPUs (AMD EPYC).", "single points in four functionals, with PBE0's charges and bond orders, in the DFT code (61 atoms): 1,629 s on 32 vCPUs (AMD EPYC).", "PBE0-D3(BJ) relaxations and vibrations, in the DFT code (15 atoms): 48 s on 4 vCPUs (AMD EPYC).", "single points in four functionals, with PBE0's charges and bond orders, in the DFT code (15 atoms): 64 s on 4 vCPUs (AMD EPYC).", "PBE0 single points without and with spin–orbit coupling, in the DFT code, 2 runs (61 to 76 atoms): 93 to 1,103 s each on 32 vCPUs (AMD EPYC).", "PBE0 single points without and with spin–orbit coupling, in the DFT code (15 atoms): 57 s on 4 vCPUs (AMD EPYC).", "PBE0-D3(BJ) single points of the two unrelaxed fragments, in the DFT code (61 atoms): 118 s on 32 vCPUs (AMD EPYC)."]}